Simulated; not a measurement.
{"formula": "YNiSb", "space_group": "F-43m", "property": "point defect", "of": {"defect": "interstitial H"}, "method": {"name": "HSE06 supercell at one k-point, with the atoms held where r²SCAN left them after a search in PBEsol, and corrected for its size", "program": "VASP 6.6.1, with our DFT code for the band gap and the permittivities, our DFT code for the step to the valence-band top, and pydefect 0.10.1 for the correction", "known_error": "Hydrogen's levels were 0.09 eV from measured ones on average in eight semiconductors. Any check of this hybrid's levels against measurement, here or in the notes, used r²SCAN's step from the supercell's highest filled level to the valence-band top. None was repeated with the hybrid's own step, which is used here. That step is calculated in our DFT code, and is taken to be the same in VASP."}, "notes": ["Charges from +1 to −1 were calculated, in a supercell of 48 atoms whose images lie 11.0 Å apart. There, at one mean-value k-point, away from Γ, VASP relaxed eleven defect structures with PBEsol, and then, with r²SCAN, the best at each charge that the defect held. A relaxation stops, often at its first step in the second functional, once it is predicted to gain under 4 meV more in the first or 8 meV in the second, and that gain is counted. One that runs out of steps may have up to 50 meV left. The size correction (after Kumagai and Oba) uses a static permittivity of 19.7.", "Only its likeliest places were calculated, so a lower one may have been missed. Only the nearest neighbours are listed, so longer bonds may be left out."], "caution": "The crystal's structure or ground state is in some doubt; see the notes after the results.", "values": {"host_band_gap_eV": 0.44, "stable_charges": [1, -1], "transition_levels": [{"charges": "+1/-1", "above_valence_band_eV": 0.24, "below_conduction_band_eV": 0.21}]}, "structure": {"cell": {"a": 6.33}, "sites": [["Y", "4a", 0, 0, 0], ["Ni", "4c", 0.25, 0.25, 0.25], ["Sb", "4b", 0.5, 0.5, 0.5]], "relaxed_in": "r²SCAN", "starting_structure": "a measured one from the Crystallography Open Database"}, "ground_state": {"method": "r²SCAN", "program": "our DFT code", "energy_above_hull_meV_per_atom": 0, "magnetic_order": "none"}, "notes_on_the_results": {"notes": ["VASP then ran HSE06 on two of the defect's structures and on the perfect cell, with the atoms held. Those are the states that were stable in r²SCAN or might become so, and the hybrid hasn't tested any other charge. The valence-band top is the perfect cell's highest level, moved by HSE06's own step from its k-point to the true top, and the gap of 0.4 eV is HSE06's by our DFT code. These values leave out spin–orbit coupling, which narrows the ground state's gap by 0.04 eV. The step from the perfect cell's highest filled level to the valence-band top is 0.62 eV, by two HSE06 runs in our DFT code on r²SCAN's structures: the perfect supercell at its one k-point, and the crystal's own cell on a k-mesh. Having only one k-point shifts that level, usually downwards through the exact exchange, and counting the step from it cancels that error.", "As the Fermi level rises through the gap, the defect's charge goes from +1 to −1. (+1/−1) lies 0.24 eV above the valence-band top and 0.21 eV below the conduction-band bottom. It takes more than one electron at once (negative U), and there the charge 0 lies 0.18 eV higher by a hydrogen-like estimate.", "Counting from the valence-band top, the study from r²SCAN's energies, in the same gap, has (+1/−1) at 0.38 eV.", "At a charge of +1, it has 1 Ni at 1.53 Å. At a charge of −1, it has 4 Y at 2.55 to 2.58 Å and 4 Sb at 2.84 Å.", "The remaining notes are on the crystal's structure and ground state.", "Without spin–orbit coupling, a narrow gap in r²SCAN of a compound of Sb, Te, Hg or Tl can be too wide as well as too narrow."]}, "run_times": {"this_property": ["Our DFT code, r²SCAN single point (3 atoms, 5×5×5 k-mesh): 6 s on 4 vCPUs (AMD EPYC).", "Our DFT code, HSE06 single point with band energies (3 atoms, 6×6×6 k-mesh, bands at 1 k-point): 15 s on 16 vCPUs (AMD EPYC).", "Our DFT code, r²SCAN single point with band energies (3 atoms, 7×7×7 k-mesh, bands at 4 k-points): 5 s on 4 vCPUs (AMD EPYC).", "Our DFT code, r²SCAN DFPT Γ-point phonons, permittivity and Born charges with their ground state (3 atoms, 7×7×7 k-mesh, further k-points of its own for the field's response): 22 s on 4 vCPUs (AMD EPYC).", "pydefect, finite-size charge corrections, 13 runs: 2 to 3 s each on 4 vCPUs (AMD EPYC), summing to 31 s.", "Our DFT code, HSE06 single point of the perfect supercell for the step to the valence-band top (48 atoms, 1 k-point): 34 s on 16 vCPUs (Intel Xeon).", "Our DFT code, HSE06 single point with band edges for the step to the valence-band top (3 atoms, 392 k-points): 17 s on 16 vCPUs (Intel Xeon).", "Its runs, timed or not, include those on the perfect crystal, and the semilocal search for the defect's structures."]}}